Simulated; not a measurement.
{"formula": "Nb2Cr4Zn3C3", "space_group": "C2/c", "property": "orbital make-up of the electronic states", "method": {"name": "r²SCAN, with Löwdin's projections of the states", "program": "our DFT code", "known_error": "In our tests on 61 crystals, our DFT code and VASP agreed within 0.05 eV on a centre and 1 point on a share nine times in ten, but another choice of orbitals often changes a share by 10 to 60% of itself, and typically moves a centre by 0.1 eV, or by 0.3 for an early metal's d and 0.7 for a metal's p."}, "notes": ["Our DFT code projects the states on free atoms' orbitals, made orthogonal by Löwdin's method, and our own script averages over energy, so counts and shares are approximate.", "A shell's centre is the mean energy of the middle 80% of its filled states, over all its element's atoms, and its marks are the means around their 10% and 90% points. Its count includes its share of the bonds, so a formally empty shell has one too.", "In our tests against measurement (in arXiv:1505.05245 and arXiv:2007.11150), r²SCAN put the d states of Zn and Cd 1.6 to 3.2 eV too high.", "Energies are from the Fermi level, and states are counted down to −17 eV. A shell may have gaps between its marks, so its centre is a mean and needn't be a level. Weight in a distant band can pull a mark far out, and the centre too.", "Densities of states are of both spins, and are converged to about 5%, except beside narrow peaks and in dips. Those at the Fermi level are averaged over about 0.1 eV, so beside a steep edge they take in its tail.", "The rest of the states lies in shells that aren't named, such as most elements' outer s, or in no orbital, as between the atoms. Most metals' empty p shells aren't projected on, so their neighbours' counts and shares take in part of that weight.", "The remaining notes are on the crystal's structure and ground state.", "r²SCAN puts the magnetic metals Cr, Fe and Co too low in energy beside many of their compounds, so one that has been made can seem unstable, most of all where that element is among its competing phases.", "r²SCAN can give a metal moments that are too large, or that the real one lacks, and can choose the wrong order."], "structure": {"cell": {"a": 8.835, "b": 5.1, "c": 13.045, "beta": 103.07}, "sites": [["Nb", "8f", 0.0453, 0.0826, 0.8911], ["Cr", "8f", 0.1088, 0.4127, 0.0774], ["Cr", "8f", 0.2263, 0.4181, 0.4227], ["Zn", "4e", 0, 0.4442, 0.25], ["Zn", "8f", 0.2366, 0.1525, 0.2505], ["C", "4c", 0.25, 0.25, 0], ["C", "8f", 0.083, 0.2489, 0.4998]], "relaxed_in": "r²SCAN", "starting_structure": "a calculated one from the Open Quantum Materials Database"}, "values": {"filled_shells": {"Nb 4d": {"electrons_per_atom": 4.2, "centre_eV": -3.06, "lower_mark_eV": -7.8, "upper_mark_eV": -0.6}, "Cr 3d": {"electrons_per_atom": 5.2, "centre_eV": -2.55, "lower_mark_eV": -6.4, "upper_mark_eV": -0.5}, "Zn 3d": {"electrons_per_atom": 9.9, "centre_eV": -7.28, "lower_mark_eV": -7.8, "upper_mark_eV": -6.8}, "C 2p": {"electrons_per_atom": 3.3, "centre_eV": -4.84, "lower_mark_eV": -6.4, "upper_mark_eV": -2.8}}, "states_at_the_fermi_level_per_eV_per_atom": 0.25, "mean_states_per_eV_per_atom_in_ranges_from_the_fermi_level": {"−1.5 to 0 eV": 0.66, "−0.3 to 0 eV": 0.4, "0 to 0.3 eV": 0.37, "0 to 1.5 eV": 0.62}, "shares_at_the_fermi_level_percent": {"Cr 3d": 58, "Nb 4d": 27, "C 2p": 5, "Zn 3d": 1, "the rest": 8}, "states_at_the_fermi_level_per_eV_per_atom_of_its_element": {"Nb 4d": 0.42, "Cr 3d": 0.45, "Zn 3d": 0.01, "C 2p": 0.052}}, "ground_state": {"method": "r²SCAN", "program": "our DFT code", "energy_above_hull_meV_per_atom": 45, "magnetic_order": "antiferromagnetic"}, "notes_on_the_results": {"notes": ["Within 1.5 eV of the Fermi level the density of states, per eV and atom and averaged over about 0.1 eV, is highest (0.89) at +0.90 eV. Within 1.5 eV of the Fermi level it is lowest (0.25) at the Fermi level."]}, "run_times": {"this_property": ["Our DFT code, r²SCAN single point with density of states (24 atoms, 8×8×8 k-mesh, 15×15×15 k-mesh for the density of states, spin-polarised): 14 min on 16 vCPUs (AMD EPYC)."]}}